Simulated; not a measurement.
{"formula": "Ba2Zr2O5", "space_group": "P4/mmm", "property": "band gap", "method": {"name": "HSE06, without phonons or spin–orbit coupling", "program": "dft", "known_error": "In our tests HSE06 closed several narrow gaps, of up to 0.3 eV, and an optical one of 0.75 eV. A zero can also be false where the real crystal has a lower symmetry."}, "notes": ["The calculation keeps the crystal's symmetry, so it could miss a gap that needs orbitals or charges to order, or atoms to pair."], "caution": "The crystal's structure or ground state is in some doubt; see the notes after the results.", "values": {"band_gap_eV": 0.0}, "structure": {"cell": {"a": 4.203, "c": 8.315}, "sites": [["Ba", "1a", 0, 0, 0], ["Ba", "1b", 0, 0, 0.5], ["Zr", "2h", 0.5, 0.5, 0.2527], ["O", "1c", 0.5, 0.5, 0], ["O", "4i", 0, 0.5, 0.2549]], "relaxed_in": "r²SCAN", "starting_structure": "a calculated one from the Alexandria database"}, "ground_state": {"method": "r²SCAN", "program": "dft", "energy_above_hull_meV_per_atom": 95, "band_gap_eV": 0.0, "magnetic_order": "none"}, "notes_on_the_results": {"notes": ["The bands touch, cross or nearly do, so any gap is under 0.05 eV.", "The band edges aren't followed once the gap has closed, so how far the bands overlap or have crossed is unknown.", "The remaining notes are on the crystal's structure and ground state.", "The ground state's bands, in r²SCAN, touch or overlap only slightly, and that functional can close a real gap."]}, "run_times": {"this_property": ["HSE06 single point with band energies, 2 runs (9 atoms, 128 k-points): 21 s (bands at 8 k-points) and 28 s (bands at 11 k-points) on 16 vCPUs (AMD EPYC)."]}}